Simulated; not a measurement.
{"formula": "AgAlSe2", "space_group": "I-42d", "property": "second-order optical susceptibility", "method": {"name": "r²SCAN perturbation theory to third order, for the electrons at low frequency with the ions held", "program": "The DFT code, with our own scripts for the figures over directions", "known_error": "In our tests on 17 crystals with gaps over 1.5 eV in r²SCAN, a main entry was typically 15% from the one measured with infrared light and at worst 3 times it, in NaNO₂, and small entries were far rougher."}, "notes": ["The response has local fields but no excitons, and keeps r²SCAN's own gap, which is about 1.8 eV on its k-mesh, though a mesh can miss the band edges.", "d is half of χ⁽²⁾, in Voigt's notation with x, y and z along a, b and c. Symmetry, and Kleinman's at low frequency, gives the entries that aren't listed, and all change sign in the inverted crystal.", "A powder's d is Kurtz and Perry's root mean square over orientations, which ignores phase matching. The largest d is a size, without its sign.", "Miller's ratio is the powder's d over the cube of the mean linear susceptibility.", "The remaining notes are on the crystal's structure and ground state.", "r²SCAN puts Cu's and Ag's filled d levels too high, so such a compound's gap is typically 0.6 to 1.1 eV too narrow, and can close."], "caution": "Some of these results are doubtful; see the notes after them.", "values": {"powder_d_pm_per_V": 10.0, "largest_d_with_pump_and_harmonic_polarised_alike_pm_per_V": 13.7, "light_polarised_for_that_d": "at θ = 55° from z and φ = 45° from x", "d_pm_per_V": {"d14": 11.9}, "refractive_indices_for_light_polarised": {"across c": 2.493, "along c": 2.427}, "miller_ratio_pm_per_V": 0.075}, "measured": ["Measured: refractive index 2.47 (chalcopyrite)."], "structure": {"cell": {"a": 6.001, "c": 10.935}, "sites": [["Ag", "4a", 0, 0, 0], ["Al", "4b", 0, 0, 0.5], ["Se", "8d", 0.2875, 0.25, 0.125]], "relaxed_in": "r²SCAN", "starting_structure": "a measured one from the Crystallography Open Database"}, "ground_state": {"method": "r²SCAN", "program": "dft", "energy_above_hull_meV_per_atom": 0, "magnetic_order": "none"}, "notes_on_the_results": {"notes": ["The k-points, the basis and the real-space grids leave an error of up to about 16% of the largest entry of χ⁽²⁾. That is the program's own bound, whose part from the k-points was 2 to 25 times the true error in our tests."]}, "run_times": {"this_property": ["r²SCAN DFPT Raman tensors and χ⁽²⁾ with their ground state, 2 runs (8 atoms, 6×6×6 k-mesh for the field's response in a reduced basis): 6.1 min (5×5×5 k-mesh) and 8.6 min (4×4×4 k-mesh) on 16 vCPUs (AMD EPYC)."]}}